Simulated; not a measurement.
{"formula": "RbCrUO6(OH)·H2O", "space_group": "P2_1/c", "property": "refractive index and optical absorption", "method": {"name": "r²SCAN by independent particles, moved to HSE06's gap, without excitons, local fields, phonons or spin–orbit coupling", "program": "dft", "known_error": "In our tests on 54 crystals with direct gaps over 1.2 eV, it missed the refractive index measured below the gap by 3% on average, while Abbe numbers were about a quarter too high, and absorption near the edge was often only half the measured."}, "notes": ["The onsets share the error of HSE06's gap.", "Coordinates of k are in the reciprocal axes of the conventional cell.", "The remaining notes are on the crystal's structure and ground state.", "Where empty 5f levels set the gap, that in r²SCAN can be far narrower than a hybrid functional's, and we haven't tested it against measurement.", "With spin–orbit coupling a gap in r²SCAN is usually too narrow, so it needn't be nearer the real one than the gap without."], "caution": "Some of these results are doubtful; see the notes after them.", "structure": {"cell": {"a": 8.23, "b": 11.599, "c": 9.224, "beta": 112.78}, "sites": [["Rb", "4e", 0.086, 0.2138, 0.4892], ["Cr", "4e", 0.298, 0.6428, 0.4788], ["U", "4e", 0.477, 0.5761, 0.1798], ["O", "4e", 0.0277, 0.6075, 0.7597], ["O", "4e", 0.1026, 0.62, 0.3519], ["O", "4e", 0.2837, 0.4916, 0.145], ["O", "4e", 0.2938, 0.7434, 0.0844], ["O", "4e", 0.3314, 0.1622, 0.2904], ["O", "4e", 0.3666, 0.5292, 0.5932], ["O", "4e", 0.4036, 0.5831, 0.9049], ["O", "4e", 0.4341, 0.6713, 0.3892], ["H", "4e", 0.0237, 0.0324, 0.7775], ["H", "4e", 0.1543, 0.5937, 0.8045], ["H", "4e", 0.4275, 0.6591, 0.8729]], "relaxed_in": "r²SCAN", "starting_structure": "a measured one from the Crystallography Open Database"}, "values": {"refractive_index_at_long_wavelengths": 1.84, "electronic_permittivity": 3.39, "refractive_index_at_589_nm": 1.9, "refractive_index_at_589_nm_by_polarisation": {"at 29° from a": 1.89, "at 52° from c": 1.9, "along b": 1.91}, "birefringence_at_long_wavelengths": 0.025, "birefringence_at_589_nm": 0.025, "abbe_number": 18, "onset_of_direct_absorption_at_1_per_μm_eV": 3.86, "onset_above_band_gap_eV": 0.02, "onset_of_direct_absorption_at_10_per_μm_eV": 4.09, "direct_absorption_at_589_nm_per_μm": 0, "efficiency_of_an_ideal_solar_cell_0.5_μm_thick_by_direct_absorption_percent": 0.1}, "ground_state": {"method": "r²SCAN", "program": "dft", "energy_above_hull_meV_per_atom": 0, "magnetic_order": "none"}, "notes_on_the_results": {"notes": ["Every transition is moved up by 1.38 eV, which makes the least direct gap 3.85 eV, as in HSE06. That is also its band gap.", "The transition across r²SCAN's least direct gap, at a point near k = (0.5, 0, −0.21), is weak: its Kane energy 2|p|²/m is 0.03 eV, as a mean over polarisations. No transition at that point up to 3.0 eV higher has a mean Kane energy of 1 eV.", "Some polarisation reaches 1 per μm at 3.85 eV, and at 4.04 eV all of them do, a spread of 0.19 eV. The first polarisation lies along b and the last at 16° from a, 90° apart.", "Up to 11 eV, the mean ε₂, smoothed by 0.1 eV, has peaks of 3.4 at 4.7 eV, 2.3 at 6.9 eV, 2.9 at 8.3 eV and 3.1 at 8.8 eV.", "With an empty 5f shell, the real absorption can begin far under HSE06's gap. UO₃'s begins about 1 eV under it (Wei et al., Chem. Sci. 16, 6744, 2025), and uranyl salts absorb from 2.5 eV (Skrodzki et al., Sci. Rep. 8, 11629, 2018), though our HSE06 gives UO₂F₂ a gap of 5.0 eV. If p, d or f levels of uranium form a band edge, spin–orbit coupling mixes them, which can brighten a weak or forbidden transition, though not one that parity forbids, and can shrink the spread between polarisations. r²SCAN misplaces the f levels of uranium, so the transitions from or to them are unreliable.", "Spin–orbit coupling, which is left out, narrows the least direct gap by 0.10 eV, and may move the onsets by as much.", "A uranyl group also absorbs light from about 2.5 eV (Skrodzki et al., 2018, Sci. Rep. 8, 11629), by an excitation within the group, which a band gap leaves out.", "The remaining notes are on the crystal's structure and ground state.", "The ground state's band edges weren't searched for again with spin–orbit coupling, so its gap with that may be too wide."]}, "run_times": {"this_property": ["HSE06 single point with band energies (56 atoms, 12 k-points, bands at 8 k-points): 7.9 min on 32 vCPUs (AMD EPYC).", "r²SCAN single point with independent-particle optics (56 atoms, 24 k-points, 415 bands, k·p interpolation between the k-points): 88 s on 16 vCPUs (AMD EPYC).", "r²SCAN single point with independent-particle optics (56 atoms, 24 k-points, 1 k-point for the optics, 148 empty bands): 63 s on 16 vCPUs (AMD EPYC).", "Together these used 4.9 vCPU-hours."]}}